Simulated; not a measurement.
{"formula": "AgCu2TaSe4", "space_group": "P-42m", "property": "point defect", "of": {"defect": "Ta on Cu's site"}, "method": {"name": "HSE06 supercell at one k-point, with the atoms held where r²SCAN+rVV10 left them after a search in PBEsol, and corrected for its size", "program": "VASP 6.6.1, with our DFT code for the band gap and the permittivities, and pydefect 0.10.1 for the correction"}, "notes": ["Charges from +4 to −2 were calculated, in a supercell of 48 atoms whose images lie 10.0 Å apart. There, at one mean-value k-point, away from Γ, VASP relaxed 25 defect structures with PBEsol, and then, with r²SCAN+rVV10, the best at each charge that the defect held. A relaxation stops, often at its first step in the second functional, once it is predicted to gain under 4 meV more in the first or 8 meV in the second, and that gain is counted. One that runs out of steps may have up to 50 meV left. The size correction (after Kumagai and Oba) uses a static permittivity of 6.1 to 6.7 by axis.", "Where Ta has a partly filled d or f shell, its levels are less sure, since its structures and spins come from semilocal functionals, and a hybrid too can misplace such a shell.", "Each charge's spin was chosen at a k-point that splits degenerate levels, and in PBEsol unless another came close there, so a higher one may be the true one. Only the nearest neighbours are listed, so longer bonds may be left out.", "The remaining notes are on the crystal's structure and ground state.", "r²SCAN+rVV10 puts Cu's and Ag's filled d levels too high, so such a compound's gap is typically 0.6 to 1.1 eV too narrow, and can close."], "values": {"host_band_gap_eV": 2.31, "stable_charges": [1, 0, -1], "transition_levels": [{"charges": "+1/0", "above_valence_band_eV": 0.9, "below_conduction_band_eV": 1.41}, {"charges": "0/-1", "above_valence_band_eV": 2.18, "below_conduction_band_eV": 0.13}]}, "structure": {"cell": {"a": 5.651, "c": 6.056}, "sites": [["Ag", "1a", 0, 0, 0], ["Cu", "2f", 0.5, 0, 0.5], ["Ta", "1c", 0, 0, 0.5], ["Se", "4n", 0.2555, 0.2555, 0.2748]], "relaxed_in": "r²SCAN+rVV10", "starting_structure": "a calculated one, made by putting other elements into a structure from the Materials Project or the Crystallography Open Database and relaxing it with the learned potential PET-OMat"}, "ground_state": {"method": "r²SCAN+rVV10", "program": "our DFT code", "energy_above_hull_meV_per_atom": 0, "magnetic_order": "none"}, "notes_on_the_results": {"notes": ["VASP then ran HSE06 on five of the defect's structures and on the perfect cell, with the atoms held. Those are the states that were stable in r²SCAN or might become so, with any other spin that lay lowest in PBEsol but that neither of the two could hold, and the hybrid hasn't tested any other charge. The valence-band top is the perfect cell's highest level, moved by r²SCAN's step from its k-point to the true top, and the gap of 2.3 eV is HSE06's by our DFT code. These values leave out spin–orbit coupling, which narrows the ground state's gap by 0.03 eV.", "As the Fermi level rises through the gap, the defect's charge goes from +1 to 0, then −1. (+1/0) lies 0.90 eV above the valence-band top and 1.41 eV below the conduction-band bottom. (0/−1) lies 2.18 eV above the valence-band top and 0.13 eV below the conduction-band bottom.", "Counting from the valence-band top, the study from r²SCAN+rVV10's energies, in the same gap, has (+2/+1) at 0.06 eV; (+1/0) at 1.03 eV; (0/−1) at 2.07 eV.", "At a charge of +1, with one unpaired electron and 81% of the atoms' spin on three Ta, it has 4 Se at 2.50 Å and 2 Ta at 2.90 Å, where Cu had 4 Se at 2.42 Å and 2 Ta at 2.83 Å. At a charge of 0, it has 4 Se at 2.50 Å and 2 Ta at 2.92 Å, where Cu had 4 Se at 2.42 Å and 2 Ta at 2.83 Å. At a charge of −1, with one unpaired electron and 56% of the atoms' spin on one Ta, it has 4 Se at 2.50 Å and 2 Ta at 2.93 Å, where Cu had 4 Se at 2.42 Å and 2 Ta at 2.83 Å."], "on_the_method": {"known_error": "This sort of defect wasn't checked systematically, but donors' levels deeper than 0.1 eV were 0.3 eV from measured ones on average, and anion vacancies' 0.5 eV."}}, "run_times": {"this_property": ["Our DFT code, r²SCAN single point, 2 runs (8 atoms): 6 s (48 k-points) and 15 s (192 k-points) on 4 vCPUs (AMD EPYC).", "Our DFT code, r²SCAN single point with band energies, 2 runs (8 atoms, 48 k-points): 6 s (bands at 13 k-points) and 16 s (bands at 41 k-points) on 4 vCPUs (AMD EPYC).", "Our DFT code, HSE06 single point with band energies (8 atoms, 54 k-points, bands at 8 k-points): 92 s on 16 vCPUs (Intel Xeon).", "Our DFT code, r²SCAN single point with band energies (8 atoms, 5×5×5 k-mesh, bands at 4 k-points): 7 s on 4 vCPUs (AMD EPYC).", "Our DFT code, r²SCAN DFPT Γ-point phonons, permittivity and Born charges with their ground state (8 atoms, 5×5×5 k-mesh, further k-points of its own for the field's response): 52 s on 16 vCPUs (Intel Xeon).", "pydefect, finite-size charge corrections, 27 runs: 2 to 3 s each on 4 vCPUs, summing to 59 s.", "Its runs, timed or not, include those on the perfect crystal, and the semilocal search for the defect's structures."]}}